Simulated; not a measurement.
{"material": "Au(001) on Ru-ended RuSi(111) (caesium chloride structure)", "family": "metal films on silicides and a germanide", "design": {"metal": "Au(001)", "substrate": "RuSi(111):Ru"}, "interface": "Au(001) on Ru-ended RuSi(111) (caesium chloride structure)", "metal_structure": "fcc", "model": "A clean film on a clean face, at 0 K. It is strained to a common cell with at least six of its atoms to a layer, and never to a smaller one or a multiple of that, even where the two lattices match, so it usually meets the face at many different sites. The work of adhesion is the work to part them, or twice the metal's surface energy if that is less. The contact angle follows from it by the Young–Dupré equation.", "method": "r²SCAN+rVV10 with PAW at 450 eV, in the DFT code. The learned potential PET-MAD searched for the face's reconstruction and the film's placing, and DFT relaxed the lowest that it found, with the ceramic's lower half held and the film's outer layers rigid. There is no dipole correction. Each material's crystal and surface energy, and an insulator's band edges, were calculated once beforehand, and aren't among this design's timed runs.", "check_against_measurements": {"summary": "No measurement of wetting was found for these crystals, so the values are unchecked. On insulating oxides and halides, the same method's changes were 0.73 J/m² off, against 0.84 for predicting none.", "properties": {}}, "known_limit": "The work to part is the strained film's, while the metal's surface energy is the unstrained one. The contact angle, the cap on the work of adhesion and any interface energy therefore mix the two, and may be biased where the strain changes the film's area by over 5%, as it does in this cell. The size of that bias wasn't calculated.", "warnings": ["This face's ending names its highest atoms, or an ionic crystal's highest cation, which needn't make up its whole outer plane."], "work_of_adhesion_J_per_m2": 2.76, "work_to_part_J_per_m2": 2.76, "work_to_part_before_sides_relax_J_per_m2": 3.06, "work_to_part_by_PET_MAD_J_per_m2": 2.1, "contact_angle_degrees": 11, "metal_surface_energy_J_per_m2": 1.39, "ceramic_surface_energy_mean_of_both_faces_J_per_m2": 2.55, "first_layer_above_highest_ceramic_atom_angstrom": 2.06, "first_layer_to_nearest_ceramic_atom": {"Au–Ru": {"least_angstrom": 2.6, "mean_angstrom": 2.7}, "Au–Si": {"least_angstrom": 2.52, "mean_angstrom": 3.11}}, "in_the_top_angstrom_of_a_cell_of_the_bare_face": "1 Ru and 1 Si", "area_angstrom2": 117.2, "film_principal_strains": [-0.0172, -0.0543], "angle_as_laid_between_film_shortest_in_plane_bond_and_face_shortest_repeat_degrees": 0.0, "k_mesh": [3, 2, 1], "crystals": ["RuSi is indexed in Pm-3m, with a = 2.908 Å, as DFT relaxed it. It started from the Materials Project's entry mp-381, which PET-MAD relaxed first."], "structure_relaxed_by_PET_MAD": {"cell_angstrom": [[8.225, 0.0, 0.0], [0.0, 14.247, 0.0], [0.0, 0.0, 27.098]], "elements": ["Ru", "Ru", "Ru", "Ru", "Ru", "Ru", "Ru", "Ru", "Si", "Si", "Si", "Si", "Si", "Si", "Si", "Si", "Ru", "Ru", "Ru", "Ru", "Ru", "Ru", "Ru", "Ru", "Si", "Si", "Si", "Si", "Si", "Si", "Si", "Si", "Ru", "Ru", "Ru", "Ru", "Ru", "Ru", "Ru", "Ru", "Si", "Si", "Si", "Si", "Si", "Si", "Si", "Si", "Ru", "Ru", "Ru", "Ru", "Ru", "Ru", "Ru", "Ru", "Si", "Si", "Si", "Si", "Si", "Si", "Si", "Si", "Ru", "Ru", "Ru", "Ru", "Ru", "Ru", "Ru", "Ru", "Si", "Si", "Si", "Si", "Si", "Si", "Si", "Si", "Au", "Au", "Au", "Au", "Au", "Au", "Au", "Au", "Au", "Au", "Au", "Au", "Au", "Au", "Au", "Au", "Au", "Au", "Au", "Au", "Au", "Au", "Au", "Au", "Au", "Au", "Au", "Au", "Au", "Au", "Au", "Au", "Au", "Au", "Au", "Au", "Au", "Au", "Au", "Au", "Au", "Au", "Au", "Au", "Au", "Au", "Au", "Au", "Au", "Au", "Au", "Au", "Au", "Au", "Au", "Au", "Au", "Au", "Au", "Au"], "positions_angstrom": [[4.149, 11.832, 12.826], [8.239, 11.756, 12.871], [6.15, 1.189, 12.88], [4.187, 4.739, 12.877], [2.02, 1.276, 12.871], [8.206, 4.864, 12.86], [6.053, 8.288, 12.904], [2.129, 8.26, 12.88], [8.23, -0.019, 12.242], [4.071, 0.033, 12.284], [2.049, 3.635, 12.293], [8.198, 7.198, 12.369], [6.194, 3.566, 12.146], [4.11, 7.066, 12.145], [2.079, 10.625, 12.3], [6.178, 10.628, 12.238], [2.063, 13.068, 11.232], [6.182, 13.058, 11.22], [4.115, 2.37, 11.189], [2.084, 5.92, 11.19], [-0.019, 2.402, 11.199], [6.161, 5.948, 11.168], [4.1, 9.507, 11.165], [-0.006, 9.444, 11.219], [4.11, 11.876, 10.453], [0.005, 11.871, 10.495], [6.168, 1.182, 10.49], [4.108, 4.743, 10.483], [2.055, 1.185, 10.484], [0.007, 4.759, 10.487], [6.169, 8.308, 10.508], [2.049, 8.3, 10.496], [0.005, 0.003, 9.597], [4.114, -0.007, 9.583], [2.053, 3.556, 9.573], [0.01, 7.116, 9.567], [6.165, 3.565, 9.566], [4.11, 7.129, 9.562], [2.035, 10.692, 9.589], [6.183, 10.686, 9.587], [2.056, 13.06, 8.771], [6.169, 13.06, 8.771], [4.113, 2.374, 8.771], [2.056, 5.936, 8.771], [0.0, 2.374, 8.771], [6.169, 5.936, 8.771], [4.113, 9.498, 8.771], [0.0, 9.498, 8.771], [4.113, 11.872, 7.965], [0.0, 11.872, 7.965], [6.169, 1.187, 7.965], [4.113, 4.749, 7.965], [2.056, 1.187, 7.965], [0.0, 4.749, 7.965], [6.169, 8.311, 7.965], [2.056, 8.311, 7.965], [0.0, 14.247, 7.002], [4.113, 14.247, 7.002], [2.057, 3.562, 7.002], [0.0, 7.123, 7.002], [6.169, 3.562, 7.002], [4.113, 7.123, 7.002], [2.057, 10.685, 7.002], [6.169, 10.685, 7.002], [2.057, 13.059, 6.351], [6.169, 13.059, 6.351], [4.113, 2.374, 6.351], [2.057, 5.936, 6.351], [0.0, 2.374, 6.351], [6.169, 5.936, 6.351], [4.113, 9.498, 6.351], [0.0, 9.498, 6.351], [4.113, 11.872, 5.5], [0.0, 11.872, 5.5], [6.169, 1.187, 5.5], [4.113, 4.749, 5.5], [2.057, 1.187, 5.5], [0.0, 4.749, 5.5], [6.169, 8.31, 5.5], [2.057, 8.31, 5.5], [12.142, 23.936, 14.614], [12.225, 21.112, 14.733], [12.043, 18.035, 15.324], [12.24, 15.246, 14.774], [11.856, 26.748, 15.337], [9.338, 23.977, 14.947], [9.471, 20.818, 14.894], [9.353, 17.89, 14.95], [9.46, 15.171, 15.368], [9.068, 26.751, 15.288], [14.866, 24.401, 14.874], [14.975, 20.789, 14.903], [14.705, 17.949, 14.656], [14.967, 15.314, 15.494], [14.467, 27.158, 14.321], [13.385, 25.203, 17.262], [13.57, 22.451, 17.016], [13.505, 19.66, 17.231], [13.463, 16.756, 17.391], [13.436, 13.812, 17.334], [10.642, 25.173, 17.352], [10.816, 22.418, 17.068], [10.751, 19.652, 17.298], [10.717, 16.74, 17.397], [10.709, 13.846, 17.467], [7.887, 25.179, 17.323], [8.064, 22.399, 17.196], [8.02, 19.616, 17.196], [7.992, 16.864, 17.384], [7.942, 13.83, 17.491], [12.071, 23.853, 19.548], [12.071, 21.003, 19.548], [12.071, 18.154, 19.548], [12.071, 15.304, 19.548], [12.071, 26.702, 19.548], [9.329, 23.853, 19.548], [9.329, 21.003, 19.548], [9.329, 18.154, 19.548], [9.329, 15.304, 19.548], [9.329, 26.702, 19.548], [14.813, 23.853, 19.548], [14.813, 21.003, 19.548], [14.813, 18.154, 19.548], [14.813, 15.304, 19.548], [14.813, 26.702, 19.548], [13.442, 25.277, 21.598], [13.442, 22.428, 21.598], [13.442, 19.579, 21.598], [13.442, 16.729, 21.598], [13.442, 13.88, 21.598], [10.7, 25.277, 21.598], [10.7, 22.428, 21.598], [10.7, 19.579, 21.598], [10.7, 16.729, 21.598], [10.7, 13.88, 21.598], [7.958, 25.277, 21.598], [7.958, 22.428, 21.598], [7.958, 19.579, 21.598], [7.958, 16.729, 21.598], [7.958, 13.88, 21.598]]}, "structure_relaxed_by_DFT": {"cell_angstrom": [[8.225, 0.0, 0.0], [0.0, 14.247, 0.0], [0.0, 0.0, 27.098]], "elements": ["Ru", "Ru", "Ru", "Ru", "Ru", "Ru", "Ru", "Ru", "Si", "Si", "Si", "Si", "Si", "Si", "Si", "Si", "Ru", "Ru", "Ru", "Ru", "Ru", "Ru", "Ru", "Ru", "Si", "Si", "Si", "Si", "Si", "Si", "Si", "Si", "Ru", "Ru", "Ru", "Ru", "Ru", "Ru", "Ru", "Ru", "Si", "Si", "Si", "Si", "Si", "Si", "Si", "Si", "Ru", "Ru", "Ru", "Ru", "Ru", "Ru", "Ru", "Ru", "Si", "Si", "Si", "Si", "Si", "Si", "Si", "Si", "Ru", "Ru", "Ru", "Ru", "Ru", "Ru", "Ru", "Ru", "Si", "Si", "Si", "Si", "Si", "Si", "Si", "Si", "Au", "Au", "Au", "Au", "Au", "Au", "Au", "Au", "Au", "Au", "Au", "Au", "Au", "Au", "Au", "Au", "Au", "Au", "Au", "Au", "Au", "Au", "Au", "Au", "Au", "Au", "Au", "Au", "Au", "Au", "Au", "Au", "Au", "Au", "Au", "Au", "Au", "Au", "Au", "Au", "Au", "Au", "Au", "Au", "Au", "Au", "Au", "Au", "Au", "Au", "Au", "Au", "Au", "Au", "Au", "Au", "Au", "Au", "Au", "Au"], "positions_angstrom": [[4.181, 11.822, 12.831], [8.199, 11.786, 12.846], [6.131, 1.147, 12.838], [4.165, 4.764, 12.832], [2.051, 1.256, 12.827], [8.217, 4.858, 12.848], [6.099, 8.308, 12.857], [2.118, 8.283, 12.858], [8.239, -0.009, 12.201], [4.08, 0.0, 12.189], [2.051, 3.622, 12.2], [8.212, 7.176, 12.227], [6.182, 3.558, 12.125], [4.125, 7.089, 12.109], [2.079, 10.656, 12.229], [6.176, 10.632, 12.147], [2.065, 13.051, 11.223], [6.176, 13.06, 11.168], [4.129, 2.374, 11.163], [2.075, 5.934, 11.168], [-0.026, 2.392, 11.193], [6.167, 5.942, 11.149], [4.102, 9.501, 11.148], [0.01, 9.467, 11.19], [4.112, 11.868, 10.438], [0.006, 11.872, 10.458], [6.171, 1.187, 10.439], [4.112, 4.743, 10.438], [2.058, 1.188, 10.445], [0.004, 4.754, 10.458], [6.176, 8.301, 10.461], [2.055, 8.305, 10.46], [0.02, 0.002, 9.61], [4.1, -0.013, 9.592], [2.049, 3.552, 9.601], [0.009, 7.119, 9.579], [6.172, 3.566, 9.562], [4.112, 7.13, 9.564], [2.04, 10.697, 9.592], [6.185, 10.677, 9.594], [2.056, 13.06, 8.771], [6.169, 13.06, 8.771], [4.113, 2.374, 8.771], [2.056, 5.936, 8.771], [0.0, 2.374, 8.771], [6.169, 5.936, 8.771], [4.113, 9.498, 8.771], [0.0, 9.498, 8.771], [4.113, 11.872, 7.965], [0.0, 11.872, 7.965], [6.169, 1.187, 7.965], [4.113, 4.749, 7.965], [2.056, 1.187, 7.965], [0.0, 4.749, 7.965], [6.169, 8.311, 7.965], [2.056, 8.311, 7.965], [0.0, 14.247, 7.002], [4.113, 14.247, 7.002], [2.057, 3.562, 7.002], [0.0, 7.123, 7.002], [6.169, 3.562, 7.002], [4.113, 7.123, 7.002], [2.057, 10.685, 7.002], [6.169, 10.685, 7.002], [2.057, 13.059, 6.351], [6.169, 13.059, 6.351], [4.113, 2.374, 6.351], [2.057, 5.936, 6.351], [0.0, 2.374, 6.351], [6.169, 5.936, 6.351], [4.113, 9.498, 6.351], [0.0, 9.498, 6.351], [4.113, 11.872, 5.5], [0.0, 11.872, 5.5], [6.169, 1.187, 5.5], [4.113, 4.749, 5.5], [2.057, 1.187, 5.5], [0.0, 4.749, 5.5], [6.169, 8.31, 5.5], [2.057, 8.31, 5.5], [12.061, 23.962, 14.668], [12.222, 21.117, 14.669], [11.907, 18.03, 15.21], [12.237, 15.271, 14.701], [11.858, 26.797, 15.281], [9.264, 23.937, 14.901], [9.475, 20.801, 14.831], [9.216, 17.872, 14.981], [9.427, 15.144, 15.261], [9.112, 26.713, 15.22], [14.805, 24.437, 14.804], [14.984, 20.822, 14.843], [14.597, 18.043, 14.627], [14.966, 15.413, 15.397], [14.492, 27.182, 14.374], [13.388, 25.275, 17.174], [13.706, 22.518, 16.854], [13.433, 19.721, 17.091], [13.434, 16.836, 17.257], [13.404, 13.904, 17.219], [10.645, 25.152, 17.232], [10.956, 22.39, 16.973], [10.685, 19.621, 17.205], [10.697, 16.7, 17.29], [10.666, 13.851, 17.368], [7.886, 25.156, 17.226], [8.196, 22.368, 17.083], [7.947, 19.593, 17.12], [7.973, 16.829, 17.333], [7.897, 13.797, 17.344], [12.052, 23.844, 19.389], [12.052, 20.994, 19.389], [12.052, 18.145, 19.389], [12.052, 15.296, 19.389], [12.052, 26.693, 19.389], [9.31, 23.844, 19.389], [9.31, 20.994, 19.389], [9.31, 18.145, 19.389], [9.31, 15.296, 19.389], [9.31, 26.693, 19.389], [14.793, 23.844, 19.389], [14.793, 20.994, 19.389], [14.793, 18.145, 19.389], [14.793, 15.296, 19.389], [14.793, 26.693, 19.389], [13.422, 25.268, 21.439], [13.422, 22.419, 21.439], [13.422, 19.57, 21.439], [13.422, 16.72, 21.439], [13.422, 13.871, 21.439], [10.681, 25.268, 21.439], [10.681, 22.419, 21.439], [10.681, 19.57, 21.439], [10.681, 16.72, 21.439], [10.681, 13.871, 21.439], [7.939, 25.268, 21.439], [7.939, 22.419, 21.439], [7.939, 19.57, 21.439], [7.939, 16.72, 21.439], [7.939, 13.871, 21.439]]}, "run_times": ["search of a film's placings with PET-MAD (140 atoms): 141 s on 16 vCPUs (AMD EPYC).", "r²SCAN+rVV10 relaxation of a slab, 5 runs (60 to 140 atoms): 57 to 659 s each on 16 vCPUs (AMD EPYC, Intel Xeon)."]}